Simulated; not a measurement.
{"formula": "Hf3AlB8", "space_group": "P6/mmm", "property": "relaxed structure and formation energy", "method": {"name": "r²SCAN", "program": "dft", "known_error": "On alloys and other crystals with few anions or none in our tests, it missed measured formation enthalpies by 0.05 eV per atom and volumes by 1.5% on average. Its competing phases and elements may have used any of our builds. Put on one zero, their energies agreed within 0.13 meV per atom in nine of ten, but about one magnetic run in fifty ended in another state."}, "notes": ["A learned potential took the relaxation's first steps, and DFT finished it. No distortion of lower symmetry was looked for, except any that an order of spins or orbitals brings, so the crystal may be unstable against one.", "The values with spin–orbit coupling rest on a further run, with no atom moved. All the others leave it out.", "The hull is built from a list of measured and predicted phases of these elements, in the same method. Most of those were relaxed by a learned potential and then loosely by DFT, which in a few left the potential's cell as it was.", "In our tests the cohesive energies of 22 transition metals missed by 0.4 eV per atom on average, and a compound carries its elements' errors in proportion.", "The states at the Fermi level are averaged over about 0.1 eV.", "A label such as Hf1 counts that element's sites, in the structure's order.", "The formation energy is relative to hcp Hf, fcc Al and α-rhombohedral B.", "Our list of phases has no other structure of this formula, so none was compared."], "values": {"formation_energy_eV_per_atom": -0.768, "energy_above_hull_meV_per_atom": 50, "cohesive_energy_eV_per_atom": 6.79, "band_gap_eV": 0.0, "states_at_fermi_level_per_eV_per_atom": 0.13, "unenhanced_sommerfeld_coefficient_mJ_per_K2_per_mol_of_atoms": 0.3, "density_g_per_cm3": 9.39, "volume_Å3_per_atom": 9.56, "magnetic_order": "none", "formation_energy_with_spin_orbit_eV_per_atom": -0.768, "band_gap_with_spin_orbit_eV": 0.0, "states_at_fermi_level_with_spin_orbit_per_eV_per_atom": 0.13, "dimensions_of_bonding": 3, "is_polar": false, "nearest_neighbours_Å": {"B–B": 1.79, "Al–B": 2.41, "Hf–B": 2.49}, "neighbours": {"Hf1": "12 B at 2.50 Å and 8 Hf (6 at 3.09 and 2 at 3.49 Å)", "Hf2": "12 B (6 at 2.49 and 6 at 2.56 Å), 7 Hf (6 at 3.09 and 1 at 3.49 Å) and 1 Al at 3.44 Å", "Al": "12 B at 2.41 Å", "B1": "3 B at 1.79 Å and 6 Hf (3 at 2.49 and 3 at 2.50 Å)", "B2": "3 B at 1.79 Å, 3 Al at 2.41 Å and 3 Hf at 2.56 Å"}, "shortest_distances_of_other_pairs_Å": {"Al–Al": 3.09}, "lowest_mixture_of_other_formulas": [{"formula": "HfB2", "space_group": "P6/mmm", "share_of_atoms": 0.75, "formation_energy_eV_per_atom": -1.07, "structure_is_from": "the Materials Project"}, {"formula": "Al23B50", "space_group": "P-1", "share_of_atoms": 0.243, "formation_energy_eV_per_atom": -0.065, "structure_is_from": "the Materials Project"}, {"formula": "Al", "share_of_atoms": 0.007}], "energy_above_that_mixture_meV_per_atom": 50}, "structure": {"cell": {"a": 3.092, "c": 13.857}, "sites": [["Hf", "1a", 0, 0, 0], ["Hf", "2e", 0, 0, 0.2516], ["Al", "1b", 0, 0, 0.5], ["B", "4h", "1/3", "2/3", 0.1263], ["B", "4h", "1/3", "2/3", 0.3835]], "relaxed_in": "r²SCAN", "before_relaxation": {"source": "a calculated one, made by putting other elements into a structure from the Materials Project or the Crystallography Open Database and relaxing it with the learned potential PET-OMat", "space_group": "P6/mmm", "cell": {"a": 3.104, "c": 13.78}, "sites": [["Hf", "1a", 0, 0, 0], ["Hf", "2e", 0, 0, 0.2545], ["Al", "1b", 0, 0, 0.5], ["B", "4h", "1/3", "2/3", 0.1273], ["B", "4h", "1/3", "2/3", 0.3842]]}}, "notes_on_the_results": {"notes": ["No moments survive from a start with parallel spins."]}, "run_times": {"relaxation_and_ground_state": ["The learned potential PET-MAD, first guess at the structure, which DFT may not use (12 atoms): 19 s on 4 vCPUs (AMD EPYC).", "r²SCAN single point, 4 runs (12 atoms): from 7 s (363 k-points, spin-polarised, light settings) to 10 s (128 k-points, spin-polarised) on 4 vCPUs, summing to 33 s.", "r²SCAN relaxation, 2 runs (12 atoms): 9 s (432 k-points, 7 steps) and 18 s (1,024 k-points, 4 steps) on 4 vCPUs (Intel Xeon).", "r²SCAN single point with band energies (12 atoms, 507 k-points, bands at 164 k-points): 32 s on 4 vCPUs (Intel Xeon Platinum 8488C).", "r²SCAN single point with density of states (12 atoms, 300 k-points, 2,400-point k-mesh for the density of states): 16 s on 4 vCPUs (Intel Xeon Platinum 8488C).", "r²SCAN+SOC single point with density of states (12 atoms, 300 k-points, 2,400-point k-mesh for the density of states): 33 s on 4 vCPUs (AMD EPYC 9R45).", "Together these used 11 vCPU-minutes."]}}